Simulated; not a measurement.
{"material": "amorphous Si₇₁Na₁₉Al₁₀ oxide", "family": "silicate glasses and oxynitrides", "design": {"base": "Si", "second": "Na", "second_percent": 19, "third": "Al", "third_percent": 10, "fourth": null, "fourth_percent": 0, "nitrogen": 0}, "nominal_atomic_percent": {"Al": 3.75, "Na": 7.13, "O": 62.48, "Si": 26.64}, "method": "The learned potential PET-MAD-S 1.6 cooled 6 melts of about 100 atoms (starting temperature 4000 to 4500 K) at 88 to 99 K/ps, with its pressure corrected to DFT's, to 45% of their starting temperature, and then to 300 K in a few ps. r²SCAN+rVV10 then relaxed each glass's atoms and volume at 0 K. Springs kept the hot anions from pairing. So fast a quench leaves more disorder than a real glass has, and the composition may really crystallise or unmix. VASP then calculated the cells in r²SCAN+rVV10 at one k-point, without spin. A cell counts as relaxed if no force is over 0.15 eV/Å. A learned potential proposes how the ions follow a strain or a field, and directions in which it slides are pinned. That can leave one cell's modulus a fifth too high. The moduli are Voigt's averages, an upper bound. Neighbours are counted within 1.32 times the cation's usual distance to its three nearest anions, and their means are over the cations. The mean bond length averages each kind of bond's median. The formation energy is from the elements' crystals and molecules, whose runs had their own cutoff and k-meshes, with no correction. The electrons' responses are plain r²SCAN's. The spectrum is VASP's, of independent electrons on a 2×2×2 mesh, with the empty bands raised by HSE06's shift. Tauc's line is fitted where α is 30,000 to 200,000 per cm, and no gap is given where it ends well below the cells' lowest transitions. The index is at 633 nm, from ε∞ in a finite field, with that spectrum's dispersion.", "check_against_measurements": {"summary": "Against measurements on dense films and bulk glasses of oxides and oxynitrides, this method's mean error, and its root-mean-square error in a change, were: density 1% low and 5% (45 cases); Young's modulus 18% low and 21% (29 cases); index 1% high and 3% (34 cases); dielectric constant κ 3% low and 37% (76 cases); Tauc gap 13% low and 23% (31 cases, and 1 with no value). Over amorphous materials of all sorts, they were 1% high and 2% for 50 bond lengths, and 1% high and 13% for 53 coordination numbers. No formation energy or thermal conductivity was compared.", "properties": {"density": {"bar": "met", "least_change_taken_as_resolved": "12%"}, "Young's modulus": {"bar": "missed, with an error in a change of 21% (23% among films), against a bar of 11% and 64% for predicting no change", "least_change_taken_as_resolved": "26%"}, "refractive index": {"bar": "missed, with an error in a change of 4.1% among films, against a bar of 3.5% and 19% for predicting no change", "least_change_taken_as_resolved": "7%"}, "dielectric constant κ": {"bar": "missed, with an error in a change of 37% (45% among films), against a bar of 15% and 90% for predicting no change", "least_change_taken_as_resolved": "57%"}, "Tauc gap": {"bar": "missed, with an error in a change of 23%, against a bar of 9% and 39% for predicting no change", "least_change_taken_as_resolved": "26%"}, "mean bond length": {"bar": "missed, with an error in a change of 2.7% among films, against a bar of 2% and 22% for predicting no change", "least_change_taken_as_resolved": "4%"}, "mean coordination number": {"bar": "missed, with an error in a change of 13% (15% among films), against a bar of 10% and 69% for predicting no change", "least_change_taken_as_resolved": "17%"}}}, "density_g_per_cm3": {"mean": 2.329, "standard_error": 0.051, "cells": 5}, "youngs_modulus_gpa": {"mean": 59.957, "standard_error": 5.307, "cells": 5}, "refractive_index": {"mean": 1.476, "standard_error": 0.014, "cells": 3}, "static_dielectric_constant": {"mean": 5.06, "standard_error": 0.119, "cells": 3}, "tauc_gap_ev": {"mean": 6.718, "standard_error": 0.054, "cells": 3}, "mean_coordination": {"mean": 4.219, "standard_error": 0.048, "cells": 5}, "mean_bond_length_angstrom": {"mean": 1.831, "standard_error": 0.011, "cells": 5}, "formation_energy_ev_per_atom": {"mean": -2.933, "standard_error": 0.008, "cells": 5}, "reuss_lower_bound_on_youngs_modulus_gpa": 51.636, "neighbours": {"Al": {"O": {"number": 4.053, "median_distance_angstrom": 1.759}}, "Na": {"O": {"number": 5.114, "median_distance_angstrom": 2.478}}, "O": {"Al": {"number": 0.247, "median_distance_angstrom": 1.759}, "Na": {"number": 0.574, "median_distance_angstrom": 2.478}, "Si": {"number": 1.708, "median_distance_angstrom": 1.624}}, "Si": {"O": {"number": 4.008, "median_distance_angstrom": 1.624}}}, "spectrum": {"note": "Near and below the gap it includes the defect states that so fast a quench leaves.", "photon_energy_ev": [5.7, 6.2, 6.7, 7.2, 7.7, 8.2, 8.7, 9.2, 9.7], "epsilon_2": [0.004, 0.016, 0.046, 0.069, 0.134, 0.263, 0.404, 0.599, 0.828]}, "notes_on_the_results": {"remarks": ["1 of the 6 melts ended with a void, as over 6% of its volume lies over 2.5 Å from any atom, and is left out.", "HSE06's highest filled and lowest empty levels at Γ, which may be a defect's, lie 5.44, 5.41, 5.71 eV apart in the cells. It puts the six levels on each side of the gap 1.05 eV further apart, on average, than r²SCAN does.", "Tauc's line is fitted to the cells' mean r²SCAN spectrum of independent electrons, raised by that much, where α is 30,000 to 200,000 cm⁻¹. α first reaches 10,000 cm⁻¹ at 6.80 eV and 100,000 cm⁻¹ at 8.70 eV.", "The cells' own indices are 1.448, 1.485, 1.493, and those cells' mean density is 2.299 g/cm³."]}, "run_times": ["melt and quench on the learned potential PET-MAD-S 1.6, 6 runs (97 to 103 atoms): 6,560 to 7,535 s each on 4 vCPUs (AMD EPYC).", "r²SCAN+rVV10 relaxation in VASP, 6 runs (97 to 103 atoms): 389 to 2,500 s each on 16 vCPUs (AMD EPYC, Intel Xeon).", "r²SCAN response to a field in VASP, 4 runs (99 to 103 atoms): 1,101 to 1,928 s each on 16 vCPUs (AMD EPYC).", "r²SCAN response to a field in VASP (again, by damped steps, as the Born charges had missed their sum rule), 3 runs (99 to 101 atoms): 1,302 to 2,018 s each on 16 vCPUs (AMD EPYC, Intel Xeon).", "r²SCAN+rVV10 force constants in VASP, 4 runs (99 to 103 atoms): 802 to 1,785 s each on 16 vCPUs (AMD EPYC, Intel Xeon).", "r²SCAN+rVV10 elastic constants in VASP, 6 runs (97 to 103 atoms): 1,304 to 3,002 s each on 16 vCPUs (AMD EPYC, Intel Xeon).", "HSE06 levels in VASP, 4 runs (99 to 103 atoms): 136 to 194 s each on 16 vCPUs (AMD EPYC, Intel Xeon).", "r²SCAN optical spectrum in VASP, 4 runs (99 to 103 atoms): 485 to 840 s each on 16 vCPUs (AMD EPYC)."]}